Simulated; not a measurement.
{"formula": "Ca5(PO4)3F", "space_group": "P6_3/m", "property": "Seebeck coefficient against doping and temperature", "of": {"carriers": "electrons"}, "method": {"name": "Boltzmann equation at a constant relaxation time, on r²SCAN's bands with spin–orbit coupling", "program": "The DFT code and BoltzTraP2 26.3.1", "known_error": "In our only tests with gaps over 1 eV in r²SCAN, on three oxides and TiCoSb, whose gaps reach 2.2 eV, it fell short of all 14 measured coefficients, typically by a third. Our checks add no k-points between the lines that a note describes, so a value can occasionally be off by several times what they show, above all where many bands cross near an edge, as in a supercell."}, "notes": ["Each mass is that of one parabolic band with as many electrons and the same conductivity or Seebeck coefficient.", "The values without an axis are for grains of all orientations side by side.", "While one sign of carrier conducts, the coefficient depends on how the relaxation time changes with energy, and not on its length. The second set of values has scattering in proportion to the density of states, which in doped crystals missed measurements by more, nearly always falling short, and sometimes had the wrong sign.", "The highest power factor is sought among the dopings of 10¹⁷ to 10²¹ per cm³ that give the coefficient the carriers' own sign, and leave the Fermi level within 0.5 eV of the gap.", "Doping only moves the Fermi level in the static crystal's bands, which is crude at 10²¹ per cm³. Phonon drag and polarons are left out, and whether the crystal can be so doped or so heated isn't calculated.", "The remaining notes are on the crystal's structure and ground state.", "The gap in r²SCAN is typically 20 to 30% too narrow, by our tests."], "caution": "Some of these results are doubtful; see the notes after them.", "structure": {"cell": {"a": 9.365, "c": 6.869}, "sites": [["Ca", "4f", "1/3", "2/3", 0.0009], ["Ca", "6h", 0.0053, 0.2478, 0.25], ["P", "6h", 0.3986, 0.3686, 0.25], ["O", "6h", 0.1576, 0.6727, 0.25], ["O", "6h", 0.5333, 0.1225, 0.25], ["O", "12i", 0.0856, 0.3415, 0.5696], ["F", "2a", 0, 0, 0.25]], "relaxed_in": "r²SCAN", "starting_structure": "a measured one from the Crystallography Open Database"}, "values": {"net_doping_per_cm3": [1e+18, 1e+19, 1e+20, 1e+21], "seebeck_coefficient_microvolt_per_K": {"300 K": [-414, -222, -74, null], "600 K": [-504, -308, -131, -29], "900 K": [-557, -360, -174, -50]}, "seebeck_coefficient_with_scattering_by_density_of_states_microvolt_per_K": {"300 K": [-367, -179, -47, null], "600 K": [-454, -260, -90, 37], "900 K": [-504, -307, -123, 26]}, "seebeck_coefficient_by_axis_microvolt_per_K": {"a": {"300 K": [-413, -222, -73, null], "600 K": [-502, -306, -128, 6], "900 K": [-551, -354, -166, -4]}, "c": {"300 K": [-414, -223, -77, null], "600 K": [-508, -312, -137, -66], "900 K": [-567, -370, -187, -94]}}, "conductivity_over_relaxation_time_1e18_per_ohm_m_s": {"300 K": [0.051, 0.51, 4.8, null], "600 K": [0.049, 0.48, 4.6, 26], "900 K": [0.046, 0.45, 4.3, 25]}, "conductivity_over_relaxation_time_by_axis_1e18_per_ohm_m_s": {"a": {"300 K": [0.05, 0.5, 4.7, null], "600 K": [0.048, 0.47, 4.5, 20], "900 K": [0.044, 0.44, 4.1, 18]}, "c": {"300 K": [0.052, 0.52, 5.0, null], "600 K": [0.051, 0.51, 4.9, 39], "900 K": [0.049, 0.49, 4.7, 37]}}, "fermi_level_above_the_conduction_band_bottom_eV": {"300 K": [-0.06, 0.01, 0.14, null], "600 K": [-0.17, -0.05, 0.12, 0.5], "900 K": [-0.31, -0.13, 0.09, 0.47]}, "conductivity_mass_in_electron_masses": {"300 K": [0.55, 0.56, 0.59, null], "600 K": [0.58, 0.58, 0.61, 1.1], "900 K": [0.62, 0.62, 0.65, 1.1]}, "seebeck_mass_in_electron_masses": {"300 K": [0.54, 0.54, 0.55, null], "600 K": [0.54, 0.54, 0.55, 0.49], "900 K": [0.55, 0.55, 0.55, 0.56]}, "highest_power_factor_over_relaxation_time_1e10_W_per_m_K2_s": {"300 K": 3.0, "600 K": 8.0, "900 K": 13}, "doping_at_that_power_factor_per_cm3": {"300 K": 3e+19, "600 K": 9e+19, "900 K": 1e+20}, "seebeck_coefficient_at_that_power_factor_microvolt_per_K": {"300 K": -133, "600 K": -139, "900 K": -152}, "gap_of_these_bands_eV": 6.41}, "ground_state": {"method": "r²SCAN", "program": "dft", "energy_above_hull_meV_per_atom": 0, "magnetic_order": "none"}, "notes_on_the_results": {"notes": ["The bands have a gap of 6.41 eV, against a gap of 6.41 eV without spin–orbit coupling.", "Within 0.3 eV of their bottom, the conduction bands have minima at Γ (one valley).", "The sums count the calculated bands' states within 1.2 eV of the band edges, with BoltzTraP2's limit on the Fermi function's argument (fd._FD_XMAX) set to 60. For the second set, our script finds the mean squared velocity at each energy in bins of 0.005 meV, on up to eight randomly shifted k-meshes.", "BoltzTraP2 interpolated the bands from 129 k-points that symmetry leaves distinct, and misses further points near the edges by about 1 meV. The crystal's lattice planes lie up to 8.1 Å apart, so each k-point near a band edge was put on a line of 16 across the zone, at right angles to those planes. As a check, the sums were repeated with lines of half as many, with other random shifts. That changes the given tables of Seebeck coefficients and conductivities by 1% or less, with a coefficient's size taken as at least 86 μV/K and at most 500.", "A null Seebeck coefficient at one doping is where the Fermi level would lie over 0.5 eV beyond the gap, which wasn't calculated."]}, "run_times": {"this_property": ["r²SCAN+SOC single point with band energies, 2 runs (42 atoms, 36 k-points): 67 s (bands at 16 k-points) and 84 s (bands at 43 k-points) on 16 vCPUs (Intel Xeon).", "r²SCAN+SOC single point with band energies (42 atoms, 36 k-points, bands at 104 k-points): 8.1 min on 16 vCPUs (Intel Xeon).", "BoltzTraP2, band interpolation and Boltzmann transport, 2 runs (42 atoms, 26 bands): 20 s (57 irreducible k-points) and 25 s (129 irreducible k-points) on 4 vCPUs (AMD EPYC).", "BoltzTraP2, band interpolation and search for valleys (42 atoms, 26 bands, 31 irreducible k-points): 2 s on 4 vCPUs (AMD EPYC).", "Together these used 2.9 vCPU-hours."]}}